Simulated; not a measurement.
{"formula": "MnFe", "space_group": "C2/m", "property": "Bader charges", "method": {"name": "r²SCAN, with Bader's analysis of the density", "program": "our DFT code", "known_error": "In our tests on over 100 crystals, our DFT code's and VASP's mean charges of an element differed by 0.01 e in the median, and by about 0.3 e at most, in perchlorates, where our DFT code's match a calculation with all the electrons."}, "notes": ["A Bader charge is not an oxidation state: in a salt it's usually smaller, and in an alloy it also counts how the atoms share the space.", "Our own script averages the atoms' charges, and gives any maximum of the density on a bond between two like atoms of a non-metal or metalloid to those atoms.", "Electrons between the atoms, as in an electride, count as an atom's unless the density has a maximum there.", "The remaining notes are on the crystal's structure and ground state.", "r²SCAN puts the magnetic metals Cr, Fe and Co too low in energy beside many of their compounds, so one that has been made can seem unstable, most of all where that element is among its competing phases.", "A non-collinear magnetic order, of which none was calculated, may be lower.", "r²SCAN can give a metal moments that are too large, or that the real one lacks, and can choose the wrong order.", "r²SCAN's large moments on Mn made several metals' volumes over 5% too large in our tests."], "caution": "The crystal's structure or ground state is in some doubt; see the notes after the results.", "structure": {"cell": {"a": 9.633, "b": 2.615, "c": 4.587, "beta": 114.83}, "sites": [["Mn", "4i", 0.1234, 0, 0.475], ["Fe", "4i", 0.3765, 0, 0.0113]], "relaxed_in": "r²SCAN", "starting_structure": "a calculated one from the Alexandria database"}, "values": {"mean_charges_e": {"Mn": 0.18, "Fe": -0.18}, "mean_basin_volumes_Å3": {"Mn": 12.7, "Fe": 13.5}}, "ground_state": {"method": "r²SCAN", "program": "our DFT code", "energy_above_hull_meV_per_atom": 156, "magnetic_order": "antiferromagnetic"}, "notes_on_the_results": {"notes": ["The remaining notes are on the crystal's structure and ground state.", "Another structure of this formula, one from the Materials Project in space group P4/mmm, lies 41 meV per atom below the crystal."]}, "run_times": {"this_property": ["Our DFT code, r²SCAN single point with Bader charges (8 atoms, 800 k-points, spin-polarised): 35 s on 16 vCPUs (AMD EPYC)."]}}